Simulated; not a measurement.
{"formula": "C7H12AgNO3S", "space_group": "C2", "property": "point defect", "of": {"defect": "C vacancy", "site_is_one_of": [["C", "4c", 0.016, 0.5915, 0.7874], ["C", "4c", 0.1635, 0.5748, 0.3374], ["C", "4c", 0.1618, 0.8829, 0.0045], ["C", "4c", 0.1899, 0.88, 0.3296], ["C", "4c", 0.1516, 0.2214, 0.6425], ["C", "4c", 0.1966, 1.0017, 0.1107], ["C", "4c", 0.2691, 0.9013, 0.2915]]}, "method": {"name": "r²SCAN+rVV10 supercell at one k-point, searched from several starting structures in PBEsol, corrected for its size, and set against HSE06's band edges", "program": "VASP 6.6.1, with our DFT code for the band edges and the permittivity, and pydefect 0.10.1 for the correction"}, "notes": ["Only the nearest neighbours are listed, so longer bonds may be left out.", "The remaining notes are on the crystal's structure and ground state.", "r²SCAN+rVV10 puts Cu's and Ag's filled d levels too high, so such a compound's gap is typically 0.6 to 1.1 eV too narrow, and can close."], "caution": "Some of these results are doubtful; see the notes after them.", "values": {"stable_charges": null, "transition_levels": null, "formation_energy_with_fermi_level_at_valence_band_top_eV": null, "formation_energy_with_fermi_level_in_mid_gap_eV": null}, "structure": {"cell": {"a": 15.913, "b": 4.738, "c": 14.056, "beta": 110.78}, "sites": [["Ag", "4c", 0.0384, -0.012, 0.4252], ["C", "4c", 0.016, 0.5915, 0.7874], ["C", "4c", 0.1635, 0.5748, 0.3374], ["C", "4c", 0.1618, 0.8829, 0.0045], ["C", "4c", 0.1899, 0.88, 0.3296], ["C", "4c", 0.1516, 0.2214, 0.6425], ["C", "4c", 0.1966, 1.0017, 0.1107], ["C", "4c", 0.2691, 0.9013, 0.2915], ["O", "4c", 0.1147, 0.0555, 0.6848], ["O", "4c", 0.1306, 0.2613, 0.5481], ["O", "4c", 0.1854, 0.254, 0.127], ["N", "4c", 0.2408, 0.8219, 0.1852], ["H", "4c", 0.0026, 0.7982, 0.8127], ["H", "4c", 0.0026, 0.4258, 0.834], ["H", "4c", 0.1039, 1.0066, 0.9592], ["H", "4c", 0.0859, 0.5828, 0.7924], ["H", "4c", 0.1336, 0.9962, 0.2759], ["H", "4c", 0.1642, 0.4508, 0.272], ["H", "4c", 0.1441, 0.6604, 0.0042], ["H", "4c", 0.2076, 0.982, 0.4038], ["H", "4c", 0.2092, 0.4767, 0.4067], ["H", "4c", 0.2132, 0.9027, -0.0301], ["H", "4c", 0.2073, 0.6202, 0.7012], ["H", "4c", 0.2413, 0.6131, 0.1687], ["S", "4c", 0.0524, 0.5354, 0.3443]], "relaxed_in": "r²SCAN+rVV10", "starting_structure": "a measured one from the Crystallography Open Database"}, "ground_state": {"method": "r²SCAN+rVV10", "program": "our DFT code", "energy_above_hull_meV_per_atom": 154, "magnetic_order": "none"}, "notes_on_the_results": {"notes": ["Charges from +2 to −2 were calculated, in a supercell of 150 atoms whose images lie 10.7 Å apart. There, at one mean-value k-point, away from Γ, VASP relaxed 15 defect structures with PBEsol, and then, with r²SCAN+rVV10, the best at each charge that the defect held. A relaxation stops, often at its first step in the second functional, once it is predicted to gain under 4 meV more in the first or 8 meV in the second, and that gain is counted. One that runs out of steps may have up to 50 meV left. The size correction (after Kumagai and Oba) uses a static permittivity of 3.6 to 4.2 by axis. Of the seven sites that C has, only three were calculated.", "The band edges are HSE06's, by our DFT code, 4.6 eV apart. Aligned by the mean electrostatic potential, HSE06's valence-band top lies 0.63 eV below r²SCAN+rVV10's, and its conduction-band bottom 0.46 eV above r²SCAN+rVV10's, whose gap is 3.52 eV with the supercell's settings. Unless it is said below, a deep level stays put while those edges move, so its depth changes by that edge's shift.", "The defect's levels aren't settled, since at a charge of −1 a run didn't finish or didn't settle, and at a charge of +2 and −2 the whole cell rearranged.", "The study goes on without counting those runs of the defect, so none of the numbers below is settled. That leaves no calculated state at a charge of +2, −1 and −2, though one there may be stable. It may lie far lower, so any formation energy below may be far too high, and any charge beyond those that were calculated is a guess. As the Fermi level rises through the gap, the defect's charge goes from +1 to 0. (+1/0) lies 0.51 eV above the valence-band top and 4.10 eV below the conduction-band bottom.", "At a charge of 0, its 2 nearest O (at first 1.26 Å away) move by 0.1 to 0.8 Å inwards, and 3 atoms have between them formed 1 C–O bond of 1.42 Å and 1 O–O bond of 1.49 Å. At a charge of +1, with one unpaired electron and 63% of the atoms' spin on two O, one O atom nearby moves 1.0 Å, into the empty site, and then has 1 O at 1.38 Å and 1 C at 1.46 Å, while one other O atom moves 0.5 Å.", "Formation energy, not settled: 3.48 eV with the Fermi level in mid-gap (2.97 eV at the valence-band top and 3.48 eV at the conduction-band bottom), with a chemical potential, counted from the element at 0 K, of 0.00 eV for C, in equilibrium with elemental C, solid CH₄ from the Materials Project, solid (NH₄)₂S from OQMD and solid (NH₄)₂S₅ from the Materials Project. By these energies the crystal can't form from H₂, N₂ and O₂ at 1000 K and 1 bar (−0.71 eV for H, −1.03 eV for N and −1.10 eV for O), so, of the growths that its competing phases allow, the one that needs the least of those gases is taken, whether or not it is the best. These energies put the crystal 154 meV per atom above its competing phases of other formulas, so it is taken as level with them, which narrows the chemical potentials' range or fixes them.", "At a charge of +1 the defect can capture an electron from the conduction-band bottom, which frees 4.10 eV. Its luminescence isn't settled, since its levels aren't, so these numbers are only for information. The atoms then move, by 6.2 amu^½ Å in mass-weighted distance, and give 0.59 eV to phonons, so the emission peaks at 3.51 eV. Of that relaxation, 0.17 eV is the correction for the cell's size, mostly for the ions' polarisation beyond it. The motion and its forces are only those within the cell. By the forces that set off that motion, the phonons' mean energy is 94 meV, and so the Huang–Rhys factor is 6.2. That makes the band 0.55 eV wide at half its height in the cold, and 0.57 eV at 300 K. The two states' parabolas cross 5.3 eV up, which is the classical barrier to capture without light. Any error in HSE06's gap passes into these energies.", "At a charge of +2, −1 and −2 at least one starting structure didn't settle, or rearranged the whole cell, and is left out. It didn't settle on every site, so a lower one may have been missed.", "These further numbers aren't settled. A state at a charge of −2 isn't counted, since the whole cell rearranged. If it is counted, then by r²SCAN+rVV10's own states, at +1, 0 and −2, (0/−2) lies 1.90 eV below the conduction-band bottom.", "The remaining notes are on the crystal's structure and ground state.", "The crystal's relaxation moved far from the starting structure.", "Its volume ends 6% smaller and its cell's c ends 9% shorter than in the measured structure from which it began. The calculation leaves out thermal and zero-point expansion."], "on_the_method": {"known_error": "This sort of defect wasn't checked systematically, but donors' levels deeper than 0.1 eV were 0.4 eV from measured ones on average, and anion vacancies' 0.6 eV; formation energies were 0.5 eV off for Schottky and Frenkel pairs, nearly all in halides, and a like calculation of neutral oxygen vacancies was 0.8 eV off."}}, "run_times": {"this_property": ["Our DFT code, r²SCAN single point, 2 runs (50 atoms): 11 s (25 k-points) and 24 s (108 k-points) on 16 vCPUs (AMD EPYC).", "Our DFT code, r²SCAN single point with band energies, 3 runs (50 atoms, 25 k-points): from 15 s (bands at 27 k-points) to 38 s (bands at 77 k-points) on 16 vCPUs (AMD EPYC), summing to 82 s.", "Our DFT code, HSE06 single point with band energies (50 atoms, 16 k-points, bands at 1 k-point): 5.7 min on 16 vCPUs (AMD EPYC).", "Our DFT code, r²SCAN single point with band energies (50 atoms, 36 k-points, bands at 4 k-points): 14 s on 16 vCPUs (Intel Xeon).", "Our DFT code, r²SCAN DFPT Γ-point phonons, permittivity and Born charges with their ground state (50 atoms, 25 k-points, further k-points of its own for the field's response): 2.8 min on 16 vCPUs (AMD EPYC).", "pydefect, finite-size charge corrections, 15 runs: 2 to 4 s each on 4 vCPUs (AMD EPYC), summing to 40 s.", "Its runs, timed or not, include those on the perfect crystal, and any on an element, but not those behind its hull of competing phases."]}}